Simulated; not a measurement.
{"formula": "MgV3(SO4)6", "space_group": "P1", "property": "Bader charges", "method": {"name": "r²SCAN+U (U = 1 eV on V), with Bader's analysis of the density", "program": "our DFT code", "known_error": "In our tests on over 100 crystals, our DFT code's and VASP's mean charges of an element differed by 0.01 e in the median, and by about 0.3 e at most, in perchlorates, where our DFT code's match a calculation with all the electrons."}, "notes": ["Sites are numbered by element in the order of the structure's list, and are given only where an element's atoms differ by 0.05 e or more.", "A Bader charge is not an oxidation state: in a salt it's usually smaller, and in an alloy it also counts how the atoms share the space.", "Our own script averages the atoms' charges, and gives any maximum of the density on a bond between two like atoms of a non-metal or metalloid to those atoms.", "The remaining notes are on the crystal's structure and ground state.", "In our tests on oxides, the gap in r²SCAN with a U missed measured ones by 0.5 eV on average, and was about as often too wide as too narrow.", "r²SCAN+U can choose the wrong magnetic order, or give one to a crystal that really has none.", "With a U, an order of the d orbitals can distort a crystal far more than it really does."], "caution": "The crystal's structure or ground state is in some doubt; see the notes after the results.", "values": {"mean_charges_e": {"Mg": 1.8, "V": 2.18, "S": 4.14, "O": -1.38}, "charges_of_unlike_sites_e": {"V1": 2.11, "V2": 2.31, "V3": 2.12, "O1": -1.38, "O2": -1.38, "O3": -1.44, "O4": -1.38, "O5": -1.43, "O6": -1.45, "O7": -1.31, "O8": -1.33, "O9": -1.39, "O10": -1.38, "O11": -1.36, "O12": -1.38, "O13": -1.38, "O14": -1.38, "O15": -1.31, "O16": -1.41, "O17": -1.33, "O18": -1.33, "O19": -1.38, "O20": -1.43, "O21": -1.45, "O22": -1.39, "O23": -1.38, "O24": -1.42}, "mean_basin_volumes_Å3": {"Mg": 4.6, "V": 7.6, "S": 3.4, "O": 15.4}}, "structure": {"cell": {"a": 8.205, "b": 8.207, "c": 8.84, "alpha": 62.39, "beta": 62.69, "gamma": 60.21}, "sites": [["Mg", "1a", 0, 0, 0], ["V", "1a", 0.2077, 0.2065, 0.382], ["V", "1a", 0.5083, 0.5068, 0.4736], ["V", "1a", 0.7094, 0.7181, 0.8639], ["S", "1a", 0.1038, 0.405, 0.6763], ["S", "1a", 0.3193, 0.8952, 0.1822], ["S", "1a", 0.3959, 0.8198, 0.6783], ["S", "1a", 0.6062, 0.3141, 0.1867], ["S", "1a", 0.8164, 0.1115, 0.6768], ["S", "1a", 0.8979, 0.604, 0.1798], ["O", "1a", 0.0102, 0.0773, 0.5381], ["O", "1a", 0.0259, 0.395, 0.2284], ["O", "1a", 0.0756, 0.2475, 0.8408], ["O", "1a", 0.0774, 0.3875, 0.5309], ["O", "1a", 0.1253, 0.979, 0.1642], ["O", "1a", 0.2409, 0.8328, 0.8453], ["O", "1a", 0.3113, 0.3952, 0.623], ["O", "1a", 0.347, 0.6926, 0.3145], ["O", "1a", 0.3502, 0.0164, 0.2409], ["O", "1a", 0.3773, 0.0168, 0.5429], ["O", "1a", 0.3854, 0.6916, 0.6094], ["O", "1a", 0.3973, 0.3464, 0.2326], ["O", "1a", 0.4718, 0.8777, 0.0091], ["O", "1a", 0.5922, 0.7342, 0.7015], ["O", "1a", 0.6346, 0.3285, 0.3368], ["O", "1a", 0.6522, 0.4708, 0.0229], ["O", "1a", 0.6852, 0.3223, 0.6179], ["O", "1a", 0.6982, 0.6303, 0.3171], ["O", "1a", 0.7294, 0.9826, 0.6941], ["O", "1a", 0.735, 0.1212, 0.1676], ["O", "1a", 0.8345, 0.0783, 0.845], ["O", "1a", 0.8749, 0.6556, 0.0053], ["O", "1a", 0.9708, 0.6013, 0.6955], ["O", "1a", 0.9728, 0.7336, 0.1733]], "relaxed_in": "r²SCAN+U (U = 1 eV on V)", "starting_structure": "a guess, made by putting other elements into another crystal's structure, and relaxing or resizing it with learned potentials"}, "ground_state": {"method": "r²SCAN+U", "program": "our DFT code", "energy_above_hull_meV_per_atom": 0, "magnetic_order": "ferromagnetic"}, "notes_on_the_results": {"notes": ["The basins leave out 5% of the cell, where the density is under 0.001 electrons per bohr³.", "The remaining notes are on the crystal's structure and ground state.", "The crystal's relaxation began in space group R3 with 34 atoms in the primitive cell, and didn't keep that symmetry."]}, "run_times": {"this_property": ["Our DFT code, r²SCAN+U single point with Bader charges (34 atoms, 192 k-points, spin-polarised): 5.0 min on 16 vCPUs (AMD EPYC)."]}}